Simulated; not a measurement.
{"formula": "Li2BaSbH", "space_group": "Cmcm", "property": "Mössbauer parameters", "of": {"nucleus": "121Sb"}, "method": {"name": "r²SCAN", "program": "dft", "known_error": "In our tests its isomer shifts missed 16 measured ones by 0.5 mm/s on average, and its quadrupole couplings missed 83 measured ones of various elements, three of them Sb's, by 10% in the median."}, "notes": ["The parameters are for atoms at rest. Velocities are for the γ ray of 37.13 keV. The coupling is eQVzz, for the ground level's tabulated quadrupole moment Q of −543 mb (Stone, IAEA, INDC(NDS)-0833, 2021).", "The isomer shift is against InSb, from the density at the nucleus by a straight line that is fitted to the measured shifts of 16 sites. In our tests that line put InSb itself at +0.47 mm/s, and not at zero. How well it ranks similar crystals hasn't been tested.", "Spin–orbit coupling is left out, which can move the gradients at and beside Sb. In our tests it moved some heavy elements' by next to nothing, and Bi's in Bi₂Se₃ by over half."], "caution": "The crystal's structure or ground state is in some doubt; see the notes after the results.", "values": {"sites": {"Sb": {"isomer_shift_mm_per_s": 1.78, "quadrupole_coupling_mm_per_s": -3.22, "Vzz_1e21_V_per_m2": 7.34, "asymmetry": 0.04, "Vzz_axis": "along c"}}}, "structure": {"cell": {"a": 4.709, "b": 12.188, "c": 7.538}, "sites": [["Li", "8f", 0, 0.1553, 0.0617], ["Ba", "4c", 0, 0.4253, 0.25], ["Sb", "4c", 0, 0.7072, 0.25], ["H", "4a", 0, 0, 0]], "relaxed_in": "r²SCAN", "starting_structure": "a calculated one from the Alexandria database"}, "ground_state": {"method": "r²SCAN", "program": "dft", "energy_above_hull_meV_per_atom": 29, "magnetic_order": "none"}, "notes_on_the_results": {"notes": ["By Löwdin's projections, Sb's valence shell holds 1.55 s and 4.45 p electrons, of which the p orbital along the axis of Vzz holds 1.47 electrons, and the two across it 1.49 each on average. These counts move charge from anions to cations, so they compare only between sites with like neighbours, and to about 0.03 electron. In our tests an imbalance of under 0.2 electron followed the gradient poorly. In a few test crystals an s electron was worth about −19 mm/s of shift, and a p electron +1.", "The remaining notes are on the crystal's structure and ground state.", "Without spin–orbit coupling, a narrow gap in r²SCAN of a compound of Sb, Te, Hg or Tl can be too wide as well as too narrow."]}, "run_times": {"this_property": ["r²SCAN single point with electric field gradients (10 atoms, 192 k-points): 14 s on 4 vCPUs (Intel Xeon).", "r²SCAN single point (10 atoms, 192 k-points): 17 s on 4 vCPUs (Intel Xeon).", "Together these used 2.1 vCPU-minutes."]}}